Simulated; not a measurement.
{"formula": "RbF·H2O", "space_group": "Pnma", "property": "phonon spectrum", "method": {"name": "harmonic phonons by finite displacements in r²SCAN", "program": "The DFT code for the forces and phonopy 4.13 for the interpolation, with our own scripts for the force constants and sums", "known_error": "In our tests of r²SCAN on insulators without moments, the highest optical frequency at Γ, without any longitudinal shift, was typically 1.3% from the measured one (91 crystals) and the entropy at 298 K 1.2% (62), with nine in ten within about 6 and 4%, but one soft polar mode was 30% too low."}, "notes": ["The force constants are from frozen waves at 9 distinct wavevectors, on a superlattice that is at least 16 Å across.", "The LO–TO splitting is from Born charges and ε∞ found by perturbation theory with r²SCAN.", "The optical frequencies at Γ are without the shift of the longitudinal modes.", "The sums over the modes are given whether or not the crystal survives to each temperature, and leave out anharmonicity and thermal expansion.", "An instability between the calculated wavevectors could be missed, as could a weak one to a uniform strain.", "The Debye temperature is that of a Debye spectrum with the same mean frequency, and can lie far from the usual one, which rests on the sound waves.", "The dispersion's lines are in the reciprocal axes of the conventional cell, and run from Γ up to the wave that doubles the primitive cell. A point with * is interpolated, which is least sure for the lowest branches, and can make a real mode imaginary. At ζ = 0 the longitudinal modes have their shift for that direction.", "Wavevectors q are in the reciprocal axes of the conventional cell.", "The remaining notes are on the crystal's structure and ground state.", "The gap in r²SCAN is typically 20 to 30% too narrow, by our tests."], "structure": {"cell": {"a": 7.994, "b": 4.172, "c": 8.284}, "sites": [["Rb", "4c", 0.2406, 0.25, 0.0472], ["O", "4c", 0.4942, 0.25, 0.7977], ["H", "8d", 0.0325, 0.0621, 0.7647], ["F", "4c", 0.398, 0.25, 0.3595]], "relaxed_in": "r²SCAN", "starting_structure": "a calculated one from the Materials Project"}, "values": {"has_imaginary_modes": false, "highest_frequency_cm-1": 3353, "optical_frequencies_at_gamma_cm-1": [41, 44, 54, 58, 61, 64, 68, 72, 85, 93, 97, 97, 100, 100, 110, 116, 116, 135, 136, 151, 151, 152, 160, 167, 170, 272, 277, 277, 279, 295, 305, 308, 322, 740, 743, 744, 747, 878, 883, 885, 888, 889, 890, 922, 928, 1721, 1723, 1726, 1728, 3216, 3216, 3216, 3216, 3307, 3307, 3312, 3328], "highest_longitudinal_frequency_at_gamma_cm-1": 3339, "frequencies_at_zone_boundary_cm-1": {"q = (1/2, 0, 0)": [27, 27, 42, 42, 50, 50, 57, 57, 72, 72, 81, 81, 87, 87, 96, 96, 106, 106, 107, 107, 142, 142, 147, 147, 163, 163, 194, 194, 274, 274, 278, 278, 300, 300, 318, 318, 742, 742, 745, 745, 882, 882, 886, 886, 906, 906, 929, 929, 1723, 1723, 1726, 1726, 3216, 3216, 3216, 3216, 3313, 3313, 3319, 3319], "q = (0, 0, 1/2)": [31, 31, 40, 40, 48, 48, 58, 58, 71, 71, 84, 84, 93, 93, 98, 98, 98, 98, 104, 104, 141, 141, 153, 153, 158, 158, 192, 192, 274, 274, 278, 278, 302, 302, 321, 321, 742, 742, 745, 745, 880, 880, 888, 888, 889, 889, 931, 931, 1724, 1724, 1727, 1727, 3216, 3216, 3216, 3216, 3306, 3306, 3334, 3334], "q = (1/2, 0, 1/2)": [35, 35, 37, 37, 44, 44, 46, 46, 75, 75, 82, 82, 96, 96, 101, 101, 101, 101, 109, 109, 147, 147, 149, 149, 167, 167, 174, 174, 276, 276, 277, 277, 302, 302, 321, 321, 743, 743, 745, 745, 884, 884, 884, 884, 913, 913, 914, 914, 1724, 1724, 1726, 1726, 3216, 3216, 3216, 3216, 3312, 3312, 3322, 3322], "q = (0, 1/2, 0)": [49, 49, 54, 54, 58, 58, 72, 72, 82, 82, 84, 84, 87, 87, 97, 97, 112, 112, 113, 113, 142, 142, 152, 152, 161, 161, 169, 169, 278, 278, 287, 287, 325, 325, 336, 336, 807, 807, 807, 807, 881, 881, 895, 895, 896, 896, 923, 923, 1690, 1690, 1692, 1692, 3243, 3243, 3256, 3256, 3334, 3334, 3348, 3348], "q = (1/2, 1/2, 1/2)": [52, 52, 52, 52, 60, 60, 60, 60, 82, 82, 82, 82, 94, 94, 94, 94, 112, 112, 112, 112, 148, 148, 148, 148, 165, 165, 165, 165, 283, 283, 283, 283, 330, 330, 330, 330, 806, 806, 806, 806, 888, 888, 888, 888, 910, 910, 910, 910, 1690, 1690, 1690, 1690, 3249, 3249, 3249, 3249, 3339, 3339, 3339, 3339], "q = (0, 1/2, 1/2)": [52, 52, 54, 54, 58, 58, 67, 67, 76, 76, 81, 81, 91, 91, 96, 96, 113, 113, 114, 114, 147, 147, 148, 148, 157, 157, 171, 171, 278, 278, 287, 287, 326, 326, 336, 336, 807, 807, 807, 807, 880, 880, 894, 894, 897, 897, 922, 922, 1690, 1690, 1692, 1692, 3243, 3243, 3257, 3257, 3334, 3334, 3345, 3345], "q = (1/2, 1/2, 0)": [53, 53, 53, 53, 67, 67, 67, 67, 82, 82, 82, 82, 89, 89, 89, 89, 112, 112, 112, 112, 149, 149, 149, 149, 164, 164, 164, 164, 283, 283, 283, 283, 330, 330, 330, 330, 806, 806, 806, 806, 888, 888, 888, 888, 910, 910, 910, 910, 1691, 1691, 1691, 1691, 3249, 3249, 3249, 3249, 3340, 3340, 3340, 3340]}, "dispersion_cm-1": {"(ζ, 0, 0)": {"ζ = 0": [0, 0, 0, 41, 44, 54, 58, 61, 64, 68, 82, 85, 93, 97, 97, 99, 100, 110, 116, 116, 136, 136, 151, 151, 160, 167, 170, 209, 272, 277, 277, 279, 295, 305, 308, 325, 740, 743, 744, 747, 878, 883, 885, 889, 890, 922, 928, 930, 1721, 1723, 1726, 1729, 3216, 3216, 3216, 3216, 3307, 3312, 3317, 3328], "ζ = 1/4*": [14, 23, 32, 37, 47, 52, 55, 62, 67, 67, 83, 86, 90, 96, 97, 97, 103, 108, 108, 112, 137, 140, 148, 150, 161, 166, 179, 205, 272, 276, 278, 279, 297, 303, 312, 323, 741, 743, 744, 746, 879, 884, 884, 889, 894, 917, 929, 929, 1722, 1723, 1726, 1728, 3215, 3216, 3216, 3217, 3309, 3312, 3317, 3325], "ζ = 1/2": [27, 27, 42, 42, 50, 50, 57, 57, 72, 72, 81, 81, 87, 87, 96, 96, 106, 106, 107, 107, 142, 142, 147, 147, 163, 163, 194, 194, 274, 274, 278, 278, 300, 300, 318, 318, 742, 742, 745, 745, 882, 882, 886, 886, 906, 906, 929, 929, 1723, 1723, 1726, 1726, 3216, 3216, 3216, 3216, 3313, 3313, 3319, 3319]}, "(0, ζ, 0)": {"ζ = 0": [0, 0, 0, 41, 44, 54, 58, 61, 64, 68, 72, 85, 93, 97, 99, 100, 110, 116, 116, 128, 135, 136, 151, 151, 152, 160, 167, 170, 272, 277, 279, 295, 305, 308, 322, 341, 743, 744, 747, 766, 879, 883, 885, 888, 889, 890, 922, 928, 1721, 1723, 1726, 1728, 3216, 3216, 3216, 3307, 3307, 3312, 3328, 3328], "ζ = 1/4*": [30, 33, 53, 58, 58, 62, 62, 63, 71, 72, 78, 82, 91, 98, 99, 99, 117, 118, 120, 120, 142, 145, 147, 151, 152, 156, 159, 159, 284, 285, 286, 291, 309, 313, 320, 344, 774, 776, 777, 787, 880, 881, 892, 892, 892, 894, 920, 928, 1706, 1706, 1708, 1711, 3230, 3236, 3237, 3280, 3319, 3322, 3329, 3349], "ζ = 1/2": [49, 49, 54, 54, 58, 58, 72, 72, 82, 82, 84, 84, 87, 87, 97, 97, 112, 112, 113, 113, 142, 142, 152, 152, 161, 161, 169, 169, 278, 278, 287, 287, 325, 325, 336, 336, 807, 807, 807, 807, 881, 881, 895, 895, 896, 896, 923, 923, 1690, 1690, 1692, 1692, 3243, 3243, 3256, 3256, 3334, 3334, 3348, 3348]}, "(0, 0, ζ)": {"ζ = 0": [0, 0, 0, 41, 44, 54, 58, 61, 67, 68, 72, 85, 93, 97, 97, 100, 102, 110, 116, 116, 135, 136, 151, 152, 160, 167, 170, 207, 272, 277, 277, 279, 295, 308, 319, 322, 740, 743, 744, 747, 878, 883, 885, 888, 889, 890, 922, 942, 1721, 1726, 1728, 1728, 3216, 3216, 3216, 3216, 3307, 3307, 3328, 3339], "ζ = 1/4*": [16, 22, 33, 41, 43, 52, 55, 59, 66, 75, 75, 85, 93, 98, 99, 100, 100, 103, 108, 109, 138, 139, 151, 154, 158, 165, 178, 203, 272, 276, 278, 279, 298, 306, 320, 322, 741, 742, 745, 746, 878, 882, 886, 889, 889, 889, 924, 938, 1722, 1726, 1727, 1728, 3215, 3215, 3217, 3217, 3306, 3306, 3330, 3338], "ζ = 1/2": [31, 31, 40, 40, 48, 48, 58, 58, 71, 71, 84, 84, 93, 93, 98, 98, 98, 98, 104, 104, 141, 141, 153, 153, 158, 158, 192, 192, 274, 274, 278, 278, 302, 302, 321, 321, 742, 742, 745, 745, 880, 880, 888, 888, 889, 889, 931, 931, 1724, 1724, 1727, 1727, 3216, 3216, 3216, 3216, 3306, 3306, 3334, 3334]}}, "density_of_states": {"bin_width_cm-1": 200, "percent_of_modes": [47, 13, 0, 5, 15, 0, 0, 0, 7, 0, 0, 0, 0, 0, 0, 0, 13]}, "mean_frequency_cm-1": 810, "mean_frequency_by_element_cm-1": {"Rb": 77, "O": 330, "H": 1723, "F": 196}, "debye_temperature_of_the_mean_frequency_K": 1554, "widest_gap_cm-1": 1486, "branch_groups": [{"branches": 20, "range_cm-1": [0, 128], "kinetic_energy_percent": {"Rb": 55, "O": 29, "F": 15}}, {"branches": 8, "range_cm-1": [135, 209], "kinetic_energy_percent": {"F": 60, "O": 24, "Rb": 12}}, {"branches": 8, "range_cm-1": [272, 344], "kinetic_energy_percent": {"F": 51, "O": 43}}, {"branches": 4, "range_cm-1": [740, 807], "kinetic_energy_percent": {"H": 98}}, {"branches": 8, "range_cm-1": [878, 942], "kinetic_energy_percent": {"H": 98}}, {"branches": 4, "range_cm-1": [1690, 1729], "kinetic_energy_percent": {"H": 94}}, {"branches": 8, "range_cm-1": [3215, 3353], "kinetic_energy_percent": {"H": 94}}], "zero_point_energy_meV_per_atom": 150.6, "vibrational_free_energy_meV_per_atom": {"50 K": 150, "100 K": 146, "200 K": 131, "298 K": 110, "600 K": 13, "1000 K": -160}, "vibrational_entropy_J_per_K_mol_atoms": {"50 K": 4.0, "100 K": 9.9, "200 K": 18.3, "298 K": 24.2, "600 K": 36.3, "1000 K": 46.5}, "isochoric_heat_capacity_J_per_K_mol_atoms": {"50 K": 6.4, "100 K": 10.5, "200 K": 13.8, "298 K": 15.6, "600 K": 18.9, "1000 K": 21.0}, "isochoric_specific_heat_at_298_K_J_per_g_K": 0.638, "mean_on_site_force_constant_N_per_m": {"Rb": 39, "O": 506, "H": 249, "F": 57}, "rms_displacement_along_one_axis_at_298_K_Å": {"Rb": 0.162, "O": 0.209, "H": 0.198, "F": 0.173}, "rms_displacement_along_one_axis_at_0_K_Å": {"Rb": 0.056, "O": 0.092, "H": 0.133, "F": 0.079}, "rms_displacement_by_axis_at_298_K_Å": {"Rb": {"a": 0.159, "b": 0.171, "c": 0.154}, "O": {"a": 0.24, "b": 0.176, "c": 0.206}, "H": {"a": 0.212, "b": 0.179, "c": 0.203}, "F": {"a": 0.193, "b": 0.148, "c": 0.174}}}, "ground_state": {"method": "r²SCAN", "program": "dft", "energy_above_hull_meV_per_atom": 0, "magnetic_order": "none"}, "notes_on_the_results": {"notes": ["The zone's boundary is listed only where a wave doubles the cell. The softest mode there has 77% of its kinetic energy on Rb and 12% on F, and moves the atoms mostly along b. Rb moves furthest."]}, "run_times": {"this_property": ["r²SCAN single point, 21 runs (20 atoms, 48 k-points): 12 to 19 s each on 4 vCPUs (AMD EPYC), summing to 5.6 min.", "r²SCAN single point, 89 runs: from 9 s (40 atoms, 24 k-points) to 22 s (80 atoms, 12 k-points) on 16 vCPUs (AMD EPYC), summing to 21 min.", "r²SCAN DFPT permittivity and Born charges with their ground state (20 atoms, 32 k-points, further k-points of its own for the field's response): 15 s on 16 vCPUs (AMD EPYC).", "phonopy, phonon spectrum and thermal properties from given force constants (20 atoms): 4 s on 4 vCPUs (AMD EPYC).", "phonopy, phonon density of states from given force constants (20 atoms): 3 s on 4 vCPUs (AMD EPYC).", "phonopy, phonon dispersion from given force constants (20 atoms): 2 s on 4 vCPUs (AMD EPYC).", "Together these used 6.1 vCPU-hours."]}}